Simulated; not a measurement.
{"step": "AlH(EtCp)* → AlH* + (EtCp)*", "abbreviations": {"EtCp": "ethylcyclopentadienyl, C7H9"}, "face": "Ni₂Al₃(10-11)", "about": "Part of a network of reactions for the thermal atomic layer deposition of Ni2Al3 on itself. The slab was cut from the crystal at rev-vdW-DF2's lattice (a = 4.023, c = 4.895 Å), and is 8.5 Å thick, with its lowest 56% of atoms held and Al outermost. In rev-vdW-DF2 it had the lowest surface energy of 27 endings of 9 low-index faces that aren't polar, each in its smallest cell, at chemical potentials midway between those of the film's equilibria with its two neighbouring solids. In rev-vdW-DF2's tests of this slab with Cl, CO and an adatom, a finer k-mesh than the energies' moved an energy of adsorption by up to 0.01 eV (0.9%), a wider cell (where the site was the same) by 0.01 eV (0.9%), and more held layers by 0.04 eV (2.9%), where the percentages are of those energies' mean size.", "method": "Plane-wave PAW DFT in our DFT code. rev-vdW-DF2 made the structures and vibrations, from starts that learned potentials proposed, and r²SCAN+rVV10, optB88-vdW and RPBE are single points on those structures. optB88-vdW is close kin to rev-vdW-DF2, so their agreement shows little, and RPBE has no dispersion, so it binds large fragments too weakly. A star marks what is adsorbed. Each fragment is alone in its cell on a clean face, where a film that grows is crowded and rough. Energies are electronic, with no zero-point energy unless they say so. The slab is Al60Ni30, with its lowest 50 atoms held, in a cell of 1.21 nm² by 27.5 Å, with a dipole correction. Its k-mesh is 2×2 shifted for structures and 3×3 for energies, which are extrapolated from a Gaussian smearing of 0.2 eV. Each energy had a search for lower electronic states. rev-vdW-DF2's also tested for a magnet, and the other methods have spin only where it found one. Wavenumbers are with the slab held still, so by the reduced mass the stretch of a bond to one of its atoms is too low, by up to about half where that atom is much the lighter. Reactants and products are each at their lowest found, and apart, from runs that aren't among those timed here. Atoms count as bonded within 1.22 times the sum of their covalent radii plus 0.1 Å, and hollows of different stacking aren't told apart.", "search": "The learned potential PET-MAD began 32 scans, and refined the lowest. Another learned potential climbed from 32 copies of the lowest tops. DFT tried 3 of the lowest paths, and a lower one may exist. Moves between sites and conformers are taken to be faster than the step. One calculator jumped between all these structures, which is the likely cause of any warning on its trajectory's energy.", "known_errors": ["Against 15 barriers of small molecules on Ru, Rh, Ir and NiAl, derived from measurements (three are those of functionals that match molecular beams, one of them RPBE), the mean absolute error was 0.41 eV (46% of the mean size) in rev-vdW-DF2, 0.50 (55%) in r²SCAN+rVV10, 0.35 (39%) in optB88-vdW and 0.16 (18%) in RPBE. On average rev-vdW-DF2 put the 7 from the gas 0.56 eV (77%) too low, the 5 splittings on the surface 0.29 eV (31%) too low and the 3 recombinations 0.28 eV (22%) too high. In rev-vdW-DF2, 29 differences between them of over 0.2 eV (0.87 on average) were 58% off, and 86% had the right sign. So rev-vdW-DF2 missed our pass mark (0.2 eV and 25%, with differences under 50% off and 85% right in sign). RPBE met it. Trends between faces are barely tested. No measured case had a halogen, a precursor or a large ligand, or was on Mo or a silicide.", "In all 26 whole reactions that were checked against tabulated enthalpies (of metal halides, carbonyls and RuO₄), all four methods put the way from the gaseous precursor to the film too far uphill, by a mean 1.6 to 1.9 eV a molecule (47% to 57% of the mean size). Their spread doesn't show this error, and how it's shared among the steps is unknown.", "A random 162 steps were searched again on PET-MAD alone, about three times as hard and from another seed. In rev-vdW-DF2 its top was over 0.1 eV lower (about 14% of a typical barrier) in 24, and that much higher in 11. Only 10 of the lower ones were converged saddles that lead to the products, and those were at most 0.5 eV lower.", "As a test of the program alone, VASP made r²SCAN+rVV10 single points on the same structures for 1099 steps of smaller fragments without spin. Its barriers differed from our DFT code's by a mean 0.004 eV (0.6% of their mean size), and by at most 0.03."], "outcome": "The top is a saddle that was converged on DFT's forces, with a negative curvature along its mode. DFT relaxations from its two sides gave the structures before and after it. Those could stop at 0.05 eV/Å, so either may be a shelf and no true minimum.", "top_above_the_reactants_eV": {"rev-vdW-DF2": 0.36, "r²SCAN+rVV10": 0.38, "optB88-vdW": 0.39, "RPBE": 0.67, "range": "0.31 eV, 69% of their mean size (0.03 eV without RPBE)"}, "reaction_energy_eV": {"rev-vdW-DF2": -0.77, "r²SCAN+rVV10": -0.77, "optB88-vdW": -0.8, "RPBE": -0.34, "range": "0.46 eV, 69% of their mean size (0.03 eV without RPBE)", "signs": "agree"}, "rates": {"about": "By transition-state theory, at kT/h over the highest in free energy of the top and the two sides, with no tunnelling, diffusion or count of equivalent paths. Where two fragments meet, a constant is per site, and is to be multiplied by both coverages. The adsorbate's atoms vibrate harmonically on a rigid slab, with imaginary modes and those under 50 cm⁻¹ raised to that, which understates the entropy of what is loosely bound.", "°C": [200, 300, 400], "forward": {"rev-vdW-DF2_zero_point_change_to_the_top_eV": -0.11, "rev-vdW-DF2_prefactor_over_the_top_at_300_°C_per_s": "1.7e+12", "log10_rate_constant_per_s": {"rev-vdW-DF2": [9.5, 10.0, 10.4], "r²SCAN+rVV10": [9.3, 9.8, 10.2], "optB88-vdW": [9.1, 9.7, 10.1], "RPBE": [6.2, 7.3, 8.1], "range": [3.3, 2.7, 2.3], "range_without_RPBE": [0.4, 0.3, 0.3]}}, "backward": {"rev-vdW-DF2_zero_point_change_to_the_top_eV": 0.0, "rev-vdW-DF2_prefactor_over_the_top_at_300_°C_per_s": "3.1e+13", "log10_rate_constant_per_s": {"rev-vdW-DF2": [1.4, 3.6, 5.1], "r²SCAN+rVV10": [1.2, 3.4, 4.9], "optB88-vdW": [0.8, 3.0, 4.6], "RPBE": [2.7, 4.6, 6.0], "range": [1.9, 1.6, 1.4], "range_without_RPBE": [0.6, 0.6, 0.5]}}}, "in_rev-vdW-DF2": {"apart": {"AlH(EtCp)*": "Al to 2 Al; H to 1 Al", "AlH*": "Al to 4 Al", "(EtCp)*": "C to 1 Al (×3)"}, "along_the_path": {"before": {"eV_against_the_top_on_the_structures_mesh": -0.32, "parting_Al1–C10_Å": 2.15, "bonded": "Al to 4 Al; H to 1 Al"}, "top": {"eV_against_the_top_on_the_structures_mesh": 0.0, "parting_Al1–C10_Å": 2.4, "bonded": "Al to 4 Al; C to 1 Al; H to 1 Al"}, "after": {"eV_against_the_top_on_the_structures_mesh": -0.33, "parting_Al1–C10_Å": 3.37, "bonded": "Al to 4 Al; C to 1 Al (×2); H to 1 Al"}}, "at_the_top": {"bonds_to_the_slab_Å": {"Al1–Al(s)": [2.57, 2.68, 2.7, 2.72], "C16–Al(s)": [2.32], "H18–Al(s)": [1.88]}, "own_bonds_Å": {"C2–C6": 1.53, "C6–C9": 1.49, "Al1–C10": 2.4, "C9–C10": 1.43, "C10–C12": 1.45, "C12–C14": 1.38, "C9–C16": 1.43, "C14–C16": 1.46, "Al1–H18": 1.74}, "bader_charge_e": -1.16, "bader_charges_e": {"Al1": 0.44, "C2": 0.03, "C6": 0.05, "C9": -0.03, "C10": -0.33, "C12": -0.05, "C14": -0.14, "C16": -0.39}, "work_function_eV": {"clean": 3.87, "with_it": 3.51}, "largest_move_of_a_slab_atom_Å": 0.45, "wavenumbers_cm-1": "65i 49 63 81 102 120 145 171 196 213 238 261 300 421 493 567 571 612 670 708 720 753 764 815 853 892 970 976 1009 1041 1051 1067 1155 1189 1225 1263 1281 1320 1351 1365 1382 1408 1444 1449 1454 2739 2935 2942 2998 3015 3015 3060 3073 3124", "structure_Å": "Al1 0.00 0.00 1.85; C2 -0.25 -3.08 4.30; H3 -0.63 -2.81 5.29; H4 0.52 -2.35 4.01; H5 0.25 -4.06 4.38; C6 -1.37 -3.14 3.27; H7 -0.93 -3.42 2.28; H8 -2.08 -3.95 3.50; C9 -2.13 -1.87 3.09; C10 -1.70 -0.56 3.45; H11 -0.93 -0.37 4.21; C12 -2.79 0.35 3.18; H13 -2.78 1.42 3.39; C14 -3.83 -0.36 2.62; H15 -4.84 0.02 2.44; C16 -3.43 -1.75 2.49; H17 -4.15 -2.58 2.59; H18 0.80 1.54 1.94; Al(s) -1.56 1.12 -0.06; Al(s) 1.83 -0.94 0.13; Al(s) 1.09 1.77 0.10; Al(s) -0.80 -1.45 -0.11; Al(s) -3.59 -2.23 0.22"}}, "run_times": ["a search for a fragment's poses with the learned potential PET-MAD (108 atoms): 844 s on 16 vCPUs (AMD EPYC).", "a search for a step's saddles with the learned potential PET-MAD (108 atoms): 2,682 s on 16 vCPUs (AMD EPYC).", "rev-vdW-DF2 search for a saddle and its ends in our DFT code, with the learned potential PET-MAD choosing the steps, 2 runs (108 atoms): 507 to 3,496 s each on 16 vCPUs (AMD EPYC, Intel Xeon).", "rev-vdW-DF2 relaxation of a slab in our DFT code (90 atoms): 31 s on 16 vCPUs (AMD EPYC).", "rev-vdW-DF2 single point on a slab in our DFT code, with a search for lower electronic states, 3 runs (90 to 108 atoms): 22 to 587 s each on 16 vCPUs (AMD EPYC, Intel Xeon).", "r²SCAN+rVV10 single point on a slab in our DFT code, with a search for lower electronic states, 2 runs (90 to 108 atoms): 209 to 274 s each on 16 vCPUs (Intel Xeon).", "optB88-vdW single point on a slab in our DFT code, with a search for lower electronic states, 2 runs (90 to 108 atoms): 108 to 123 s each on 16 vCPUs (Intel Xeon).", "RPBE single point on a slab in our DFT code, with a search for lower electronic states, 2 runs (90 to 108 atoms): 103 to 205 s each on 16 vCPUs (Intel Xeon).", "searches for saddles and their ends with a learned potential, and not DFT (108 atoms): 28 s on one shared H100.", "rev-vdW-DF2 force constants of an adsorbate by finite differences in our DFT code, 3 runs (108 atoms): 470 to 761 s each on 16 vCPUs (AMD EPYC)."]}